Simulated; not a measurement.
{"formula": "BeCN2", "space_group": "I-42d", "property": "Pockels effect", "method": {"name": "r²SCAN perturbation theory for χ⁽²⁾, the Raman tensors, the Born charges and the vibrations at Γ, in a clamped cell at 0 K and at low optical frequency", "program": "The DFT code, with our own scripts for combining those by Veithen, Gonze and Ghosez's formula", "known_error": "In our tests on ten bulk crystals with gaps over 1.5 eV in r²SCAN, a main entry was typically 16% from the measured one and 0.6 to 1.3 times it, but three or four times off against films of AlN and GaN, and other entries were rougher."}, "notes": ["r is in Voigt's notation, with x, y and z along a, b and c. Symmetry gives the entries that aren't listed, and all change sign in the inverted crystal.", "Each largest value is over all polarisations of the light and directions of the field. The field's sense, which isn't given, is the one that makes r positive, and its parts' signs follow that.", "A field E changes the refractive index n by −n³rE/2.", "The remaining notes are on the crystal's structure and ground state.", "The gap in r²SCAN is typically 20 to 30% too narrow, by our tests."], "caution": "The crystal's structure or ground state is in some doubt; see the notes after the results.", "values": {"largest_r_pm_per_V": 0.82, "largest_n3r_pm_per_V": 5.77, "largest_n3r_over_the_permittivity_along_the_field_pm_per_V": 1.07, "of_the_largest_r": {"light_polarised": "at θ = 50° from z and φ = 45° from x", "field": "at θ = 66° from z and φ = 45° from x", "electrons_part_pm_per_V": 0.08, "ions_part_pm_per_V": 0.74, "clamped_permittivity_along_the_field": 5.87, "vibrations_that_give_most": [{"frequency_cm-1": 383, "part_pm_per_V": 0.23, "kinetic_energy": "74% on N and 18% on C"}, {"frequency_cm-1": 651, "part_pm_per_V": 0.12, "kinetic_energy": "63% on Be, 18% on N and 18% on C"}, {"frequency_cm-1": 526, "part_pm_per_V": 0.12, "kinetic_energy": "64% on Be and 29% on C"}]}, "of_the_largest_n3r": {"light_polarised": "at θ = 36° from z and φ = 45° from x", "field": "at θ = 75° from z and φ = 45° from x", "refractive_index": 1.969, "r_pm_per_V": 0.76, "electrons_part_pm_per_V": 0.07, "ions_part_pm_per_V": 0.69, "vibrations_that_give_most": [{"frequency_cm-1": 383, "part_pm_per_V": 0.23, "kinetic_energy": "74% on N and 18% on C"}, {"frequency_cm-1": 651, "part_pm_per_V": 0.13, "kinetic_energy": "63% on Be, 18% on N and 18% on C"}]}, "of_the_largest_n3r_over_the_permittivity": {"light_polarised": "at θ = 35° from z and φ = 45° from x", "field": "at θ = 84° from z and φ = 45° from x", "refractive_index": 1.978, "r_pm_per_V": 0.74, "electrons_part_pm_per_V": 0.06, "ions_part_pm_per_V": 0.67, "clamped_permittivity_along_the_field": 5.31, "vibrations_that_give_most": [{"frequency_cm-1": 383, "part_pm_per_V": 0.23, "kinetic_energy": "74% on N and 18% on C"}, {"frequency_cm-1": 651, "part_pm_per_V": 0.13, "kinetic_energy": "63% on Be, 18% on N and 18% on C"}]}, "r_pm_per_V": {"r41": -0.76, "r63": -0.57}, "electrons_parts_pm_per_V": {"r41": -0.06, "r63": -0.1}, "ions_parts_pm_per_V": {"r41": -0.7, "r63": -0.47}, "refractive_indices_for_light_polarised": {"across c": 1.696, "along c": 2.185}}, "structure": {"cell": {"a": 7.723, "c": 5.052}, "sites": [["Be", "8d", 0.0525, 0.25, 0.125], ["C", "8d", 0.5624, 0.25, 0.125], ["N", "16e", 0.0708, 0.6977, 0.3977]], "relaxed_in": "r²SCAN", "starting_structure": "a guess, made by putting other elements into another crystal's structure, and relaxing or resizing it with learned potentials"}, "ground_state": {"method": "r²SCAN", "program": "dft", "energy_above_hull_meV_per_atom": 61, "magnetic_order": "none"}, "notes_on_the_results": {"notes": ["The electrons' response keeps r²SCAN's own gap, which is about 5.2 eV on its k-mesh, though a mesh can miss the band edges. The cell is clamped, as above its acoustic resonances, so the part that a piezoelectric strain adds is left out.", "The remaining notes are on the crystal's structure and ground state.", "The crystal lies 61 meV per atom above another structure of this formula, one from our own calculations in space group Cmc2_1."]}, "run_times": {"this_property": ["r²SCAN DFPT Raman tensors and χ⁽²⁾ with their ground state (16 atoms, 3×3×3 k-mesh, 384-point k-mesh for the field's response in a reduced basis): 8.4 min on 16 vCPUs (AMD EPYC).", "r²SCAN DFPT Γ-point phonons, permittivity and Born charges with their ground state (16 atoms, 81 k-points): 1.9 min on 16 vCPUs (Intel Xeon).", "Together these used 2.8 vCPU-hours."]}}